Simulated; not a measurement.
{"formula": "ZrCoSn", "space_group": "P-62m", "property": "Bader charges", "method": {"name": "r²SCAN, with Bader's analysis of the density", "program": "our DFT code", "known_error": "In our tests on over 100 crystals, our DFT code's and VASP's mean charges of an element differed by 0.01 e in the median, and by about 0.3 e at most, in perchlorates, where our DFT code's match a calculation with all the electrons."}, "notes": ["Sites are numbered by element in the order of the structure's list, and are given only where an element's atoms differ by 0.05 e or more.", "A Bader charge is not an oxidation state: in a salt it's usually smaller, and in an alloy it also counts how the atoms share the space.", "Our own script averages the atoms' charges, and gives any maximum of the density on a bond between two like atoms of a non-metal or metalloid to those atoms.", "Electrons between the atoms, as in an electride, count as an atom's unless the density has a maximum there.", "The values leave out spin–orbit coupling.", "The remaining notes are on the crystal's structure and ground state.", "r²SCAN puts the magnetic metals Cr, Fe and Co too low in energy beside many of their compounds, so one that has been made can seem unstable, most of all where that element is among its competing phases.", "r²SCAN can give a metal moments that are too large, or that the real one lacks, and can choose the wrong order."], "values": {"mean_charges_e": {"Zr": 1.46, "Co": -1.04, "Sn": -0.42}, "charges_of_unlike_sites_e": {"Co1": -0.87, "Co2": -1.12}, "mean_basin_volumes_Å3": {"Zr": 14.8, "Co": 16.9, "Sn": 21.2}}, "structure": {"cell": {"a": 7.137, "c": 3.598}, "sites": [["Zr", "3f", 0.3945, 0, 0], ["Co", "1a", 0, 0, 0], ["Co", "2d", "1/3", "2/3", 0.5], ["Sn", "3g", 0.736, 0, 0.5]], "relaxed_in": "r²SCAN", "starting_structure": "a guess, made by putting other elements into another crystal's structure, and relaxing or resizing it with learned potentials"}, "ground_state": {"method": "r²SCAN", "program": "our DFT code", "energy_above_hull_meV_per_atom": 20, "magnetic_order": "antiferromagnetic"}, "notes_on_the_results": {"notes": ["The remaining notes are on the crystal's structure and ground state.", "The crystal's relaxation began in space group P-62c with 18 atoms in the primitive cell, and ended within 0.03 Å of the higher symmetry of space group P-62m."]}, "run_times": {"this_property": ["Our DFT code, r²SCAN single point with Bader charges (18 atoms, 7×7×7 k-mesh, spin-polarised): 2.7 min on 16 vCPUs (Intel Xeon)."]}}